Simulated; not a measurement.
{"series": "recombinative desorption, as the strain changes (reaction: H* + H* → H₂(g); crystal: GaN; face: (10-10); cover of the other sites: none; at two bonded surface atoms (Ga–H and N–H))", "what_changes": "the strain", "about": "These values are gathered from the members' own records, and the series may have further members that aren't given here. A pair of members is compared in the methods that have both. The methods disagree on it if two put it in opposite orders, each by more than any stated margin, and it's otherwise too close to tell if one is within that margin. Signs are counted likewise. A percentage is null where the mean size is within the margin. Agreement between methods doesn't show that they're right.", "quantities": [{"quantity": "the barrier from the lowest earlier minimum on the surface to the saddle, in eV", "methods_and_checks": ["Plane-wave PAW DFT on slabs in the DFT code, with no zero-point terms. A learned potential proposed the structures, r²SCAN+rVV10 converged them, and any other method is a single point on those. This sort of step missed our check against measurements. Against 6 measured barriers to the desorption of H₂ from Si, Ge and diamond, and of HCl and HBr from Ge, with zero-point terms added and the lowest of our mechanisms for each, r²SCAN+rVV10 was off by 0.33 eV on average (15% of their mean size), and too high in 4. On the same structures the error was 0.34 eV (15%) in HSE06-D3(BJ), 0.43 eV (19%) in rev-vdW-DF2, 0.49 eV (21%) in RPBE. Of 8 differences over 0.3 eV between those cases, r²SCAN+rVV10 had the right sign in 8, and was off by 0.63 eV (39%) on average. Most of the references rest on desorption peaks with an assumed prefactor, and are uncertain by about 15%. The largest misses, on diamond, are each for one mechanism. RPBE has no dispersion term, so can put a state that dispersion binds, as it does a large adsorbed molecule, far too high. The methods' agreement is therefore also counted without it."], "members": [{"member": "strained by −3.0% in its plane", "r²SCAN+rVV10": 2.58, "HSE06-D3(BJ)": 2.63, "rev-vdW-DF2": 2.49, "RPBE": 2.49, "ωB97M-V": 2.79}, {"member": "strained by −1.5% in its plane", "r²SCAN+rVV10": 2.53, "HSE06-D3(BJ)": 2.58, "rev-vdW-DF2": 2.44, "RPBE": 2.45, "ωB97M-V": 2.73}, {"member": "none", "r²SCAN+rVV10": 2.47, "HSE06-D3(BJ)": 2.53, "rev-vdW-DF2": 2.39, "RPBE": 2.4, "ωB97M-V": 2.68}, {"member": "strained by +1.5% in its plane", "r²SCAN+rVV10": 2.43, "HSE06-D3(BJ)": 2.48, "rev-vdW-DF2": 2.35, "RPBE": 2.36, "ωB97M-V": 2.64}, {"member": "strained by +3.0% in its plane", "r²SCAN+rVV10": 2.39, "HSE06-D3(BJ)": 2.45, "rev-vdW-DF2": 2.3, "RPBE": 2.32, "ωB97M-V": 2.6}], "agreement": {"margin": 0.03, "all methods but RPBE": {"on_each_member's_sign": {"agree": 5, "disagree": 0}, "on_each_pair's_order": {"agree": 9, "disagree": 0, "too_close_to_tell": 1}}, "all methods": {"on_each_member's_sign": {"agree": 5, "disagree": 0}, "on_each_pair's_order": {"agree": 9, "disagree": 0, "too_close_to_tell": 1}}, "HSE06-D3(BJ) against r²SCAN+rVV10": {"on_each_member's_sign": {"agree": 5, "disagree": 0}, "on_each_pair's_order": {"agree": 9, "disagree": 0, "too_close_to_tell": 1}, "mean_difference": 0.054, "mean_absolute_difference_as_percent_of_the_mean_size": 2.2, "mean_absolute_difference_in_changes_between_members_as_percent_of_their_mean_size": 6.3}, "rev-vdW-DF2 against r²SCAN+rVV10": {"on_each_member's_sign": {"agree": 5, "disagree": 0}, "on_each_pair's_order": {"agree": 10, "disagree": 0}, "mean_difference": -0.086, "mean_absolute_difference_as_percent_of_the_mean_size": 3.5, "mean_absolute_difference_in_changes_between_members_as_percent_of_their_mean_size": 6.3}, "ωB97M-V against r²SCAN+rVV10": {"on_each_member's_sign": {"agree": 5, "disagree": 0}, "on_each_pair's_order": {"agree": 10, "disagree": 0}, "mean_difference": 0.208, "mean_absolute_difference_as_percent_of_the_mean_size": 8.4, "mean_absolute_difference_in_changes_between_members_as_percent_of_their_mean_size": 4.2}, "RPBE against r²SCAN+rVV10": {"on_each_member's_sign": {"agree": 5, "disagree": 0}, "on_each_pair's_order": {"agree": 10, "disagree": 0}, "mean_difference": -0.076, "mean_absolute_difference_as_percent_of_the_mean_size": 3.1, "mean_absolute_difference_in_changes_between_members_as_percent_of_their_mean_size": 10.4}}}, {"quantity": "the largest rise on the whole way from the reactants to the products, any desorption included, in eV", "methods_and_checks": ["Plane-wave PAW DFT on slabs in the DFT code, with no zero-point terms. A learned potential proposed the structures, r²SCAN+rVV10 converged them, and any other method is a single point on those. This sort of step missed our check against measurements. Against 6 measured barriers to the desorption of H₂ from Si, Ge and diamond, and of HCl and HBr from Ge, with zero-point terms added and the lowest of our mechanisms for each, r²SCAN+rVV10 was off by 0.33 eV on average (15% of their mean size), and too high in 4. On the same structures the error was 0.34 eV (15%) in HSE06-D3(BJ), 0.43 eV (19%) in rev-vdW-DF2, 0.49 eV (21%) in RPBE. Of 8 differences over 0.3 eV between those cases, r²SCAN+rVV10 had the right sign in 8, and was off by 0.63 eV (39%) on average. Most of the references rest on desorption peaks with an assumed prefactor, and are uncertain by about 15%. The largest misses, on diamond, are each for one mechanism. RPBE has no dispersion term, so can put a state that dispersion binds, as it does a large adsorbed molecule, far too high. The methods' agreement is therefore also counted without it."], "members": [{"member": "strained by −3.0% in its plane", "r²SCAN+rVV10": 2.58, "HSE06-D3(BJ)": 2.63, "rev-vdW-DF2": 2.49, "RPBE": 2.49, "ωB97M-V": 2.79}, {"member": "strained by −1.5% in its plane", "r²SCAN+rVV10": 2.53, "HSE06-D3(BJ)": 2.58, "rev-vdW-DF2": 2.44, "RPBE": 2.45, "ωB97M-V": 2.73}, {"member": "none", "r²SCAN+rVV10": 2.47, "HSE06-D3(BJ)": 2.53, "rev-vdW-DF2": 2.39, "RPBE": 2.4, "ωB97M-V": 2.68}, {"member": "strained by +1.5% in its plane", "r²SCAN+rVV10": 2.43, "HSE06-D3(BJ)": 2.48, "rev-vdW-DF2": 2.35, "RPBE": 2.36, "ωB97M-V": 2.64}, {"member": "strained by +3.0% in its plane", "r²SCAN+rVV10": 2.39, "HSE06-D3(BJ)": 2.45, "rev-vdW-DF2": 2.3, "RPBE": 2.32, "ωB97M-V": 2.6}], "agreement": {"margin": 0.03, "all methods but RPBE": {"on_each_member's_sign": {"agree": 5, "disagree": 0}, "on_each_pair's_order": {"agree": 9, "disagree": 0, "too_close_to_tell": 1}}, "all methods": {"on_each_member's_sign": {"agree": 5, "disagree": 0}, "on_each_pair's_order": {"agree": 9, "disagree": 0, "too_close_to_tell": 1}}, "HSE06-D3(BJ) against r²SCAN+rVV10": {"on_each_member's_sign": {"agree": 5, "disagree": 0}, "on_each_pair's_order": {"agree": 9, "disagree": 0, "too_close_to_tell": 1}, "mean_difference": 0.054, "mean_absolute_difference_as_percent_of_the_mean_size": 2.2, "mean_absolute_difference_in_changes_between_members_as_percent_of_their_mean_size": 6.3}, "rev-vdW-DF2 against r²SCAN+rVV10": {"on_each_member's_sign": {"agree": 5, "disagree": 0}, "on_each_pair's_order": {"agree": 10, "disagree": 0}, "mean_difference": -0.086, "mean_absolute_difference_as_percent_of_the_mean_size": 3.5, "mean_absolute_difference_in_changes_between_members_as_percent_of_their_mean_size": 6.3}, "ωB97M-V against r²SCAN+rVV10": {"on_each_member's_sign": {"agree": 5, "disagree": 0}, "on_each_pair's_order": {"agree": 10, "disagree": 0}, "mean_difference": 0.208, "mean_absolute_difference_as_percent_of_the_mean_size": 8.4, "mean_absolute_difference_in_changes_between_members_as_percent_of_their_mean_size": 4.2}, "RPBE against r²SCAN+rVV10": {"on_each_member's_sign": {"agree": 5, "disagree": 0}, "on_each_pair's_order": {"agree": 10, "disagree": 0}, "mean_difference": -0.076, "mean_absolute_difference_as_percent_of_the_mean_size": 3.1, "mean_absolute_difference_in_changes_between_members_as_percent_of_their_mean_size": 10.4}}}, {"quantity": "the reaction energy, in eV", "methods_and_checks": ["Plane-wave PAW DFT on slabs in the DFT code, with no zero-point terms. A learned potential proposed the structures, r²SCAN+rVV10 converged them, and any other method is a single point on those. This sort of step missed our check against measurements. Against 6 measured barriers to the desorption of H₂ from Si, Ge and diamond, and of HCl and HBr from Ge, with zero-point terms added and the lowest of our mechanisms for each, r²SCAN+rVV10 was off by 0.33 eV on average (15% of their mean size), and too high in 4. On the same structures the error was 0.34 eV (15%) in HSE06-D3(BJ), 0.43 eV (19%) in rev-vdW-DF2, 0.49 eV (21%) in RPBE. Of 8 differences over 0.3 eV between those cases, r²SCAN+rVV10 had the right sign in 8, and was off by 0.63 eV (39%) on average. Most of the references rest on desorption peaks with an assumed prefactor, and are uncertain by about 15%. The largest misses, on diamond, are each for one mechanism. RPBE has no dispersion term, so can put a state that dispersion binds, as it does a large adsorbed molecule, far too high. The methods' agreement is therefore also counted without it."], "members": [{"member": "strained by −3.0% in its plane", "r²SCAN+rVV10": 2.01, "HSE06-D3(BJ)": 2.1, "rev-vdW-DF2": 1.82, "RPBE": 1.62, "ωB97M-V": 2.12}, {"member": "strained by −1.5% in its plane", "r²SCAN+rVV10": 1.98, "HSE06-D3(BJ)": 2.06, "rev-vdW-DF2": 1.78, "RPBE": 1.6, "ωB97M-V": 2.07}, {"member": "none", "r²SCAN+rVV10": 1.94, "HSE06-D3(BJ)": 2.02, "rev-vdW-DF2": 1.75, "RPBE": 1.57, "ωB97M-V": 2.03}, {"member": "strained by +1.5% in its plane", "r²SCAN+rVV10": 1.9, "HSE06-D3(BJ)": 1.99, "rev-vdW-DF2": 1.72, "RPBE": 1.55, "ωB97M-V": 1.99}, {"member": "strained by +3.0% in its plane", "r²SCAN+rVV10": 1.88, "HSE06-D3(BJ)": 1.96, "rev-vdW-DF2": 1.69, "RPBE": 1.53, "ωB97M-V": 1.96}], "agreement": {"margin": 0.03, "all methods but RPBE": {"on_each_member's_sign": {"agree": 5, "disagree": 0}, "on_each_pair's_order": {"agree": 6, "disagree": 0, "too_close_to_tell": 4}}, "all methods": {"on_each_member's_sign": {"agree": 5, "disagree": 0}, "on_each_pair's_order": {"agree": 6, "disagree": 0, "too_close_to_tell": 4}}, "HSE06-D3(BJ) against r²SCAN+rVV10": {"on_each_member's_sign": {"agree": 5, "disagree": 0}, "on_each_pair's_order": {"agree": 7, "disagree": 0, "too_close_to_tell": 3}, "mean_difference": 0.084, "mean_absolute_difference_as_percent_of_the_mean_size": 4.3, "mean_absolute_difference_in_changes_between_members_as_percent_of_their_mean_size": 8.8}, "rev-vdW-DF2 against r²SCAN+rVV10": {"on_each_member's_sign": {"agree": 5, "disagree": 0}, "on_each_pair's_order": {"agree": 6, "disagree": 0, "too_close_to_tell": 4}, "mean_difference": -0.19, "mean_absolute_difference_as_percent_of_the_mean_size": 9.8, "mean_absolute_difference_in_changes_between_members_as_percent_of_their_mean_size": 11.8}, "ωB97M-V against r²SCAN+rVV10": {"on_each_member's_sign": {"agree": 5, "disagree": 0}, "on_each_pair's_order": {"agree": 8, "disagree": 0, "too_close_to_tell": 2}, "mean_difference": 0.092, "mean_absolute_difference_as_percent_of_the_mean_size": 4.7, "mean_absolute_difference_in_changes_between_members_as_percent_of_their_mean_size": 17.6}, "RPBE against r²SCAN+rVV10": {"on_each_member's_sign": {"agree": 5, "disagree": 0}, "on_each_pair's_order": {"agree": 6, "disagree": 0, "too_close_to_tell": 4}, "mean_difference": -0.368, "mean_absolute_difference_as_percent_of_the_mean_size": 18.9, "mean_absolute_difference_in_changes_between_members_as_percent_of_their_mean_size": 32.4}}}]}